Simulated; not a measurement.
{"formula": "C5H9NO2PbS", "space_group": "P2_1", "property": "refractive index and optical absorption", "method": {"name": "r²SCAN+rVV10 by independent particles, moved to HSE06's gap, without excitons, local fields, phonons or spin–orbit coupling", "program": "dft", "known_error": "In our tests on 54 crystals with direct gaps over 1.2 eV, it missed the refractive index measured below the gap by 3% on average, while Abbe numbers were about a quarter too high, and absorption near the edge was often only half the measured."}, "notes": ["Local fields would lower the index and the absorption most for light polarised perpendicular to its layers. In our tests on four layered semiconductors, that index less the one within the layers was 0.2 to 0.6 too high, so a large birefringence may be half the real one, and a small one many times too small or of the wrong sign. If p, d or f levels of Pb form a band edge, spin–orbit coupling mixes them, which can shrink the spread between polarisations.", "The onsets share the error of HSE06's gap. In our tests on 56 compounds of Tl, Pb or Bi, HSE06 without spin–orbit coupling missed the measured gap by 0.5 eV on average, and was usually too wide.", "Coordinates of k are in the reciprocal axes of the conventional cell.", "The remaining notes are on the crystal's structure and ground state.", "The gap in r²SCAN+rVV10 is typically 20 to 30% too narrow, by our tests.", "With spin–orbit coupling a gap in r²SCAN+rVV10 is usually too narrow, so it needn't be nearer the real one than the gap without."], "caution": "Some of these results are doubtful; see the notes after them.", "structure": {"cell": {"a": 6.211, "b": 6.139, "c": 10.131, "beta": 108.01}, "sites": [["N", "2a", 0.046, 0.0026, 0.3268], ["H", "2a", 0.0476, 0.6464, 0.8743], ["H", "2a", 0.0471, 0.8471, 0.2899], ["H", "2a", 0.1099, 0.5268, 0.6606], ["H", "2a", 0.2004, 0.9136, 0.0378], ["H", "2a", 0.2258, 0.3012, 0.0078], ["H", "2a", 0.29, 0.7871, 0.2032], ["H", "2a", 0.3455, 0.4803, 0.1486], ["H", "2a", 0.4929, 0.8949, 0.1314], ["H", "2a", 0.4802, 0.7919, 0.9027], ["Pb", "2a", 0.2942, 0.1108, 0.5583], ["C", "2a", 0.0375, 0.3929, 0.2815], ["C", "2a", 0.078, 0.1666, 0.2287], ["C", "2a", 0.3128, 0.1418, 0.2067], ["C", "2a", 0.3245, 0.9198, 0.1414], ["C", "2a", 0.3531, 0.3163, 0.11], ["O", "2a", 0.0199, 0.0462, 0.8015], ["O", "2a", 0.0624, 0.4081, 0.4116], ["S", "2a", 0.4578, 0.6497, 0.6245]], "relaxed_in": "r²SCAN+rVV10", "starting_structure": "a measured one from the Crystallography Open Database"}, "values": {"refractive_index_at_long_wavelengths": 1.93, "electronic_permittivity": 3.74, "refractive_index_at_589_nm": 1.99, "refractive_index_at_589_nm_by_polarisation": {"nearly perpendicular to the bc plane": 1.91, "at 4° from c": 2.02, "along b": 2.04}, "birefringence_at_long_wavelengths": 0.107, "birefringence_at_589_nm": 0.138, "abbe_number": 22, "onset_of_direct_absorption_at_1_per_μm_eV": 4.39, "onset_above_band_gap_eV": 0.25, "onset_of_direct_absorption_at_10_per_μm_eV": 4.41, "direct_absorption_at_589_nm_per_μm": 0, "efficiency_of_an_ideal_solar_cell_0.5_μm_thick_by_direct_absorption_percent": 0.0}, "ground_state": {"method": "r²SCAN+rVV10", "program": "dft", "energy_above_hull_meV_per_atom": 123, "magnetic_order": "none"}, "notes_on_the_results": {"notes": ["Every transition is moved up by 0.63 eV, which makes the least direct gap 4.39 eV, as in HSE06. The band gap in HSE06 is 4.14 eV, and without phonons nothing is absorbed between the two.", "The transition across r²SCAN+rVV10's least direct gap, at a point near k = (0.43, 0.36, −0.42), is allowed: its Kane energy 2|p|²/m is 2.29 eV, as a mean over polarisations.", "Some polarisation reaches 1 per μm at 4.39 eV, and at 4.65 eV all of them do, a spread of 0.26 eV. The first polarisation lies along b and the last perpendicular to the ab plane, 90° apart.", "Up to 11 eV, the mean ε₂, smoothed, has 5 peaks, of which the lowest in energy and the most prominent are 3.3 at 4.7 eV, 4.2 at 5.9 eV, 4.3 at 6.7 eV and 3.4 at 9.3 eV.", "Spin–orbit coupling, which is left out, narrows the least direct gap by 0.61 eV, and may move the onsets by as much."]}, "run_times": {"this_property": ["HSE06 single point with band energies (38 atoms, 12 k-points, bands at 10 k-points): 57 s on 16 vCPUs (AMD EPYC).", "r²SCAN+rVV10 single point with independent-particle optics, 2 runs (38 atoms, 60 k-points): 24 s (1 k-point for the optics, 58 empty bands) and 6.4 min (91 empty bands) on 16 vCPUs (AMD EPYC).", "Together these used 2.1 vCPU-hours."]}}